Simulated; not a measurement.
{"formula": "Gd3BiO4Cl4", "space_group": "Amm2", "property": "orbital make-up of the electronic states", "method": {"name": "r²SCAN, with Löwdin's projections of the states", "program": "our DFT code", "known_error": "In our tests on 61 crystals, our DFT code and VASP agreed within 0.05 eV on a centre and 1 point on a share nine times in ten, but another choice of orbitals often changes a share by 10 to 60% of itself, and typically moves a centre by 0.1 eV, or by 0.3 for an early metal's d and 0.7 for a metal's p."}, "notes": ["Our DFT code projects the states on free atoms' orbitals, made orthogonal by Löwdin's method, and our own script averages over energy, so counts and shares are approximate.", "A shell's centre is the mean energy of the middle 80% of its filled states, over all its element's atoms, and its marks are the means around their 10% and 90% points. Its count includes its share of the bonds, so a formally empty shell has one too.", "What a shell has below the lowest energy that is counted, as in the 2s bands of N, O and F, is left out, so its count can be short.", "r²SCAN puts Gd's filled 4f states about 3 eV too high, and its empty ones too low.", "Energies are from the valence-band top, and states are counted down to −12 eV, or −17 for Bi 6s. A shell may have gaps between its marks, so its centre is a mean and needn't be a level. Weight in a distant band can pull a mark far out, and the centre too.", "The shares of the highest filled and the lowest empty state are means over any states that are degenerate with them. Those within 0.3 eV can differ, since a flatter band nearby can outweigh that state.", "The rest of the states lies in shells that aren't named, such as most elements' outer s, or in no orbital, as between the atoms. Most metals' empty p shells aren't projected on, so their neighbours' counts and shares take in part of that weight.", "The d shell of Gd is wide enough to take in part of the neighbours' states, so its weight in the filled states can be too high.", "These states are calculated without spin–orbit coupling, which would split Bi 6p and Gd 4f.", "The remaining notes are on the crystal's structure and ground state.", "With spin–orbit coupling a gap in r²SCAN is usually too narrow, so it needn't be nearer the real one than the gap without.", "r²SCAN can choose the wrong magnetic order, or give one to a crystal that really has none."], "caution": "The crystal's structure or ground state is in some doubt; see the notes after the results.", "values": {"filled_shells": {"Gd 5d": {"electrons_per_atom": 1.2, "centre_eV": -2.51, "lower_mark_eV": -3.9, "upper_mark_eV": -1.1}, "Gd 4f": {"electrons_per_atom": 7.1, "centre_eV": -2.83, "lower_mark_eV": -3.1, "upper_mark_eV": -2.3}, "Bi 6s": {"electrons_per_atom": 1.8, "centre_eV": -7.77, "lower_mark_eV": -9.7, "upper_mark_eV": -0.7}, "Bi 6p": {"electrons_per_atom": 1.3, "centre_eV": -3.2, "lower_mark_eV": -4.3, "upper_mark_eV": -0.7}, "O 2p": {"electrons_per_atom": 4.9, "centre_eV": -1.94, "lower_mark_eV": -3.8, "upper_mark_eV": -0.6}, "Cl 3p": {"electrons_per_atom": 5.5, "centre_eV": -2.0, "lower_mark_eV": -3.5, "upper_mark_eV": -0.8}}, "shares_within_0.3_eV_of_the_valence_band_top_percent": {"O 2p": 45, "Cl 3p": 33, "Bi 6s": 12, "Bi 6p": 6, "Gd 4f": 2, "Gd 5d": 2, "the rest": 1}, "shares_within_0.3_eV_of_the_conduction_band_bottom_percent": {"Gd 4f": 96, "Gd 5d": 2, "Bi 6p": 1, "the rest": 1}, "shares_of_the_highest_filled_state_percent": {"O 2p": 44, "Cl 3p": 33, "Bi 6s": 13, "Bi 6p": 5, "Gd 4f": 2, "Gd 5d": 1, "the rest": 1}, "shares_of_the_lowest_empty_state_percent": {"Gd 4f": 82, "Gd 5d": 13, "the rest": 4}, "other_spins_edge_below_the_valence_band_top_eV": 0.09, "other_spins_edge_above_the_conduction_band_bottom_eV": 0.24, "top_and_bottom_have_opposite_spins": true}, "structure": {"cell": {"a": 3.901, "b": 7.824, "c": 14.085}, "sites": [["Gd", "2a", 0, 0, 0], ["Gd", "4e", 0.5, 0.2464, 0.1716], ["Bi", "2a", 0, 0, 0.5052], ["O", "2b", 0.5, 0, 0.0863], ["O", "2b", 0.5, 0, 0.5864], ["O", "4d", 0, 0.247, 0.5859], ["Cl", "2a", 0, 0, 0.2617], ["Cl", "2a", 0, 0, 0.7606], ["Cl", "4e", 0.5, 0.2314, 0.8997]], "relaxed_in": "r²SCAN", "starting_structure": "a calculated one, made by putting other elements into a structure from the Materials Project or the Crystallography Open Database and relaxing it with the learned potential PET-OMat"}, "ground_state": {"method": "r²SCAN", "program": "our DFT code", "energy_above_hull_meV_per_atom": 0, "magnetic_order": "ferrimagnetic", "kind_of_order_is_decided_in_this_method": false}, "notes_on_the_results": {"notes": ["The remaining notes are on the crystal's structure and ground state.", "The magnetic order is undecided, since the lowest states are too close to rank with confidence.", "Without spin–orbit coupling, a wide gap in r²SCAN of an oxide of Bi is typically within about 10% of the measured edge of absorption."]}, "run_times": {"this_property": ["Our DFT code, r²SCAN single point with density of states (12 atoms, 112 k-points, 896-point k-mesh for the density of states, spin-polarised): 2.5 min on 16 vCPUs (Intel Xeon)."]}}